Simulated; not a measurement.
{"material": "amorphous SiO₂/largely crystalline HfO₂ with an oxide layer of Sc, at 3.6×10¹⁴ cations/cm²", "family": "thinner and thicker dipole layers between amorphous silica and largely crystalline hafnia", "design": {"dopant": "Sc", "codopant": null, "share": 50, "cations": 4}, "added_cations_1e14_per_cm2": {"Sc": 3.63}, "method": "Learned potentials made this structure. NEP89 quenched the two films, and PET-MAD relaxed them, and then, with every mass set to 25 u, melted the middle of the stack at 5000 K, held it at 3200 K for 4.5 ps, cooled it to 1400 K in 9 ps and then to 100 K, and relaxed it. r²SCAN at 500 eV (PAW, Γ point, dipole correction) then relaxed it for up to 12 steps, towards 0.12 eV/Å. Atoms tagged 0 stayed where the potentials put them, and those tagged 2 moved as one body. The undoped stacks' and crystalline oxides' values were calculated beforehand in the DFT code, with the same PAW files. A threshold shift is the vacuum step of a blank, which is the same stack with a layer of HfO₂, less this stack's. The blank's layer has as many cations as this one. What HSE06 adds to the blank is taken from a blank with eight. No cell was tested for whether bonds still join the silica to the hafnia.", "check_against_measurements": "At this dose the method failed its check. With La, Al and Y, mean shifts from the blank were 0.165 V off, where predicting no shift gives 0.166, though the three came out in the measured order. From the stack with no layer, which wasn't the check's zero, they were 0.05 V off. The measured values were interpolated or scaled from other doses, and the other elements and quantities are unchecked at this one. Measured with Sc alone, in other stacks: −0.05 V for a whole film of its oxide, with fixed charge taken out (Adachi et al., ECS Transactions 11(4), 157, 2007).", "limits": "There is no silicon channel, gate metal or fixed charge, and the layer was put at the interface by hand. The potentials have no explicit long-range electrostatics. PET-MAD's energies favour large dipoles more than r²SCAN's do, so it probably exaggerates differences between layers. The slab's free faces can set its gap. The melt's height is fixed by an assumed volume for each oxide, which the added thickness mostly repeats.", "note": "This is one small glass. Its step scatters from glass to glass by 0.6 to 1.2 V, depending on the layer, so only the mean of many is a prediction. A state's shares are as the DFT code divides it among the atoms, and another division would give other shares.", "zero_of_the_shifts": "The blank only adds HfO₂ to HfO₂, which should shift nothing, yet its vacuum step lies 0.21 ± 0.05 V from that of the stack with no layer, for an unknown cause. So the zero of these shifts is unsure by about that much, and those from the blank were mostly more negative than the measured ones. This layer's mean shift is negative from the blank and positive from the stack with no layer, so the calculation doesn't show which way it moves a threshold.", "threshold_shift_of_all_cells_V": {"mean": -0.007, "standard_error": 0.067, "cells": 128, "mean_from_the_stack_with_no_layer": 0.206}, "r2SCAN": {"vacuum_step_hafnia_less_silica_eV": 1.277, "slab_gap_eV": 2.172, "highest_filled_state_shares": {"O": 0.95, "Si": 0.0, "Hf": 0.04, "Sc": 0.01}, "lowest_empty_state_shares": {"O": 0.57, "Si": 0.43, "Hf": 0.0, "Sc": 0.0}, "threshold_shift_V": -2.706, "largest_force_left_eV_per_angstrom": 0.065, "dopants": {"Sc": {"effective_coordination_number": 5.06, "oxygen_bond_angstrom": 2.065, "share_of_its_oxygens_on_Si": 0.2, "share_of_its_oxygens_on_Hf": 0.85}}, "Si_O_Si_bridges": 45, "oxygens_on_one_Si": 5, "O_O_bonds": 0}, "structure_from_the_learned_potentials": {"cell_angstrom": [10.5, 10.5, 28.0], "elements": "O O O O O Si Si O O O O O O O Si O O Si O O O Si Si Si Si O O Si O O O Si O Si O O O O O O O Si O O O Si O Si O O Si Si O O Si O Si O O Si Si O O O Si O Si O O Si O Si O O O O Hf Hf O Hf Hf O O O O O O O O Hf O O Hf Hf O Hf O Hf Hf O O O Hf O Hf Hf O Hf O Hf O O O O Hf O Hf Hf O Hf O Hf O Hf O O O O O O O O O O O O O O O Hf Hf Hf O O O O O O O Sc Sc O Sc Sc", "tags": "0001000011000001111000010111010011111001001001101011111011010011100111102112122122111112222121222111112112221121221212221112111222121122212121121111111111", "positions_angstrom": [[8.595, 2.858, 5.356], [7.49, 2.323, 7.667], [4.572, 2.184, 7.951], [3.219, 7.066, 14.572], [8.938, 7.068, 8.608], [7.246, 3.088, 6.258], [4.482, 1.883, 6.362], [7.182, 4.684, 6.54], [0.094, 4.634, 16.996], [4.891, 0.091, 9.52], [0.291, 10.341, 8.021], [3.583, 8.041, 5.905], [9.866, 8.601, 6.315], [5.073, 6.066, 6.469], [10.054, 2.414, 5.959], [7.852, 5.657, 10.846], [1.993, 5.411, 12.15], [5.286, 1.558, 9.201], [5.689, 1.416, 12.756], [5.875, 2.416, 5.678], [7.478, 7.368, 6.506], [3.532, 6.531, 6.509], [8.811, 2.454, 8.589], [4.512, 8.076, 11.939], [6.568, 6.095, 7.043], [8.746, 3.738, 9.512], [2.46, 10.173, 10.545], [6.159, 0.932, 14.375], [2.935, 6.519, 8.029], [3.456, 4.888, 10.049], [10.207, 0.818, 5.621], [3.209, 9.513, 6.492], [4.23, 3.971, 12.456], [10.162, 8.74, 11.792], [0.809, 9.603, 12.527], [2.688, 1.072, 12.783], [9.0, 1.153, 9.496], [2.65, 5.409, 5.695], [6.499, 6.269, 8.664], [6.116, 2.306, 10.276], [4.184, 0.282, 6.117], [2.167, 3.931, 6.236], [0.991, 5.705, 9.74], [8.343, 9.506, 8.134], [10.048, 2.59, 7.569], [7.689, 6.763, 9.66], [7.52, 0.953, 16.849], [9.527, 10.202, 9.031], [4.41, 6.486, 12.057], [0.786, 3.398, 5.533], [3.542, 5.161, 11.674], [2.306, 10.163, 12.209], [9.98, 9.344, 10.295], [4.244, 8.29, 10.334], [0.637, 5.724, 11.344], [2.064, 4.099, 7.87], [3.596, 9.55, 9.603], [3.4, 9.003, 12.738], [1.741, 9.798, 5.897], [8.594, 4.216, 11.049], [8.673, 8.107, 7.339], [3.147, 9.31, 8.095], [0.065, 7.182, 11.711], [5.946, 8.675, 12.405], [7.326, 9.1, 11.679], [3.262, 2.797, 5.831], [2.335, 5.307, 8.941], [7.328, 8.174, 10.345], [7.356, 0.197, 11.292], [6.876, 1.7, 11.689], [8.699, 8.829, 12.507], [0.245, 10.005, 6.431], [3.876, 2.766, 22.577], [4.893, 2.847, 19.003], [7.818, 5.952, 18.136], [1.434, 2.765, 22.637], [8.883, 0.967, 18.554], [2.584, 4.514, 22.212], [9.084, 8.014, 20.623], [0.935, 9.667, 17.094], [10.495, 6.264, 21.113], [9.124, 9.769, 22.573], [5.003, 6.383, 18.818], [2.538, 2.694, 17.86], [2.638, 5.144, 16.708], [2.419, 9.992, 18.464], [5.003, 1.007, 17.216], [9.124, 2.769, 22.575], [6.682, 2.766, 22.63], [2.582, 1.014, 22.211], [6.363, 1.017, 20.812], [5.568, 2.291, 15.057], [7.83, 4.516, 22.204], [3.715, 4.641, 18.454], [1.434, 9.763, 22.636], [10.497, 2.766, 21.107], [9.086, 1.023, 20.619], [1.499, 3.391, 16.238], [3.637, 1.102, 18.579], [7.408, 8.15, 16.963], [5.202, 4.48, 17.035], [10.088, 0.767, 16.81], [2.583, 8.013, 22.213], [2.898, 3.545, 14.811], [3.619, 8.811, 15.277], [5.245, 6.267, 21.103], [6.359, 4.517, 20.813], [7.83, 8.015, 22.205], [7.766, 0.972, 14.124], [6.245, 2.677, 17.23], [3.836, 1.017, 20.625], [2.492, 6.31, 18.933], [6.683, 6.267, 22.628], [3.876, 9.769, 22.582], [8.837, 7.967, 18.443], [3.834, 8.02, 20.626], [3.567, 8.081, 18.557], [7.833, 1.017, 22.202], [1.112, 1.015, 20.821], [10.498, 9.764, 21.106], [10.178, 6.274, 19.011], [9.064, 4.318, 18.373], [2.149, 10.109, 15.511], [5.246, 2.766, 21.104], [7.885, 2.982, 11.886], [0.178, 2.64, 14.962], [10.194, 2.678, 18.987], [1.11, 4.517, 20.826], [1.436, 6.264, 22.643], [3.879, 6.267, 22.579], [10.266, 9.764, 18.953], [6.684, 9.767, 22.631], [5.787, 6.145, 15.181], [2.296, 8.004, 16.936], [9.081, 4.522, 20.62], [3.832, 4.52, 20.623], [9.124, 6.266, 22.584], [7.628, 2.753, 18.746], [1.111, 8.011, 20.824], [8.966, 1.891, 15.491], [5.245, 9.767, 21.107], [6.209, 6.527, 17.022], [4.93, 9.713, 19.039], [6.361, 8.017, 20.814], [8.136, 3.448, 16.406], [5.375, 10.099, 14.834], [10.242, 8.022, 16.99], [4.819, 8.245, 16.894], [10.037, 4.569, 11.682], [1.066, 6.391, 17.492], [3.997, 5.362, 15.069], [7.746, 9.774, 18.833], [6.298, 9.82, 17.413], [3.884, 2.413, 13.604]]}, "structure_after_r2SCAN": {"cell_angstrom": [10.5, 10.5, 28.0], "elements": "O O O O O Si Si O O O O O O O Si O O Si O O O Si Si Si Si O O Si O O O Si O Si O O O O O O O Si O O O Si O Si O O Si Si O O Si O Si O O Si Si O O O Si O Si O O Si O Si O O O O Hf Hf O Hf Hf O O O O O O O O Hf O O Hf Hf O Hf O Hf Hf O O O Hf O Hf Hf O Hf O Hf O O O O Hf O Hf Hf O Hf O Hf O Hf O O O O O O O O O O O O O O O Hf Hf Hf O O O O O O O Sc Sc O Sc Sc", "tags": "0001000011000001111000010111010011111001001001101011111011010011100111102112122122111112222121222111112112221121221212221112111222121122212121121111111111", "positions_angstrom": [[8.595, 2.858, 5.356], [7.49, 2.323, 7.667], [4.572, 2.184, 7.951], [3.09, 7.216, 14.614], [8.938, 7.068, 8.608], [7.246, 3.088, 6.258], [4.482, 1.883, 6.362], [7.182, 4.684, 6.54], [-0.07, 4.816, 17.072], [4.819, 0.118, 9.552], [0.291, 10.341, 8.021], [3.583, 8.041, 5.905], [9.866, 8.601, 6.315], [5.073, 6.066, 6.469], [10.054, 2.414, 5.959], [7.841, 5.671, 10.836], [1.969, 5.437, 12.123], [5.206, 1.589, 9.265], [5.57, 1.475, 12.762], [5.875, 2.416, 5.678], [7.478, 7.368, 6.506], [3.532, 6.531, 6.509], [8.811, 2.454, 8.589], [4.459, 8.1, 11.97], [6.568, 6.095, 7.043], [8.726, 3.735, 9.513], [2.394, 10.187, 10.527], [6.021, 1.062, 14.406], [2.935, 6.519, 8.029], [3.457, 4.92, 10.045], [10.207, 0.818, 5.621], [3.209, 9.513, 6.492], [4.179, 3.947, 12.409], [10.134, 8.744, 11.791], [0.774, 9.61, 12.519], [2.592, 1.136, 12.749], [9.002, 1.15, 9.489], [2.65, 5.409, 5.695], [6.499, 6.269, 8.664], [6.085, 2.315, 10.309], [4.184, 0.282, 6.117], [2.167, 3.931, 6.236], [0.976, 5.698, 9.717], [8.343, 9.506, 8.134], [10.048, 2.59, 7.569], [7.679, 6.784, 9.668], [7.361, 1.148, 16.885], [9.527, 10.202, 9.031], [4.361, 6.509, 12.104], [0.786, 3.398, 5.533], [3.522, 5.177, 11.68], [2.256, 10.209, 12.198], [9.965, 9.341, 10.287], [4.193, 8.287, 10.351], [0.613, 5.731, 11.322], [2.064, 4.099, 7.87], [3.55, 9.551, 9.624], [3.363, 9.073, 12.714], [1.741, 9.798, 5.897], [8.569, 4.223, 11.052], [8.673, 8.107, 7.339], [3.147, 9.31, 8.095], [0.029, 7.187, 11.668], [5.912, 8.675, 12.409], [7.289, 9.119, 11.697], [3.262, 2.797, 5.831], [2.335, 5.307, 8.941], [7.309, 8.199, 10.344], [7.306, 0.224, 11.339], [6.822, 1.724, 11.77], [8.672, 8.837, 12.498], [0.245, 10.005, 6.431], [3.666, 2.969, 22.646], [4.692, 3.053, 19.054], [7.631, 6.129, 18.193], [1.225, 2.968, 22.707], [8.715, 1.169, 18.622], [2.374, 4.717, 22.281], [8.874, 8.217, 20.692], [0.762, 9.866, 17.137], [10.286, 6.467, 21.182], [8.915, 9.972, 22.643], [4.81, 6.569, 18.867], [2.35, 2.845, 17.874], [2.462, 5.326, 16.759], [2.24, 10.194, 18.492], [4.839, 1.211, 17.267], [8.914, 2.972, 22.645], [6.473, 2.969, 22.7], [2.373, 1.217, 22.28], [6.154, 1.22, 20.882], [5.427, 2.434, 15.056], [7.62, 4.719, 22.274], [3.536, 4.845, 18.526], [1.224, 9.966, 22.705], [10.287, 2.969, 21.176], [8.877, 1.226, 20.689], [1.338, 3.593, 16.287], [3.473, 1.292, 18.647], [7.247, 8.354, 17.046], [5.008, 4.667, 17.071], [9.942, 0.98, 16.865], [2.373, 8.216, 22.282], [2.772, 3.696, 14.836], [3.445, 8.944, 15.37], [5.036, 6.47, 21.172], [6.15, 4.72, 20.883], [7.621, 8.218, 22.274], [7.63, 1.14, 14.127], [6.073, 2.873, 17.296], [3.626, 1.22, 20.695], [2.302, 6.502, 18.991], [6.474, 6.47, 22.698], [3.667, 9.972, 22.652], [8.678, 8.185, 18.517], [3.625, 8.223, 20.695], [3.384, 8.278, 18.632], [7.623, 1.22, 22.272], [0.902, 1.218, 20.891], [10.289, 9.967, 21.176], [9.98, 6.479, 19.066], [8.89, 4.518, 18.447], [1.981, 10.268, 15.528], [5.036, 2.969, 21.173], [7.844, 3.01, 11.892], [0.004, 2.853, 15.007], [9.998, 2.868, 19.044], [0.9, 4.72, 20.895], [1.226, 6.467, 22.713], [3.669, 6.47, 22.649], [10.078, 9.953, 18.998], [6.474, 9.97, 22.7], [5.653, 6.33, 15.25], [2.134, 8.187, 16.985], [8.871, 4.725, 20.69], [3.622, 4.723, 20.692], [8.915, 6.468, 22.654], [7.428, 2.947, 18.8], [0.902, 8.214, 20.894], [8.804, 2.087, 15.547], [5.035, 9.97, 21.177], [6.052, 6.729, 17.094], [4.731, 9.921, 19.097], [6.152, 8.22, 20.883], [7.977, 3.635, 16.453], [5.22, 10.246, 14.866], [10.074, 8.223, 17.047], [4.656, 8.436, 16.973], [10.021, 4.573, 11.659], [0.879, 6.583, 17.551], [3.872, 5.505, 15.183], [7.557, 9.992, 18.909], [6.128, 10.02, 17.498], [3.729, 2.499, 13.674]]}, "run_times": ["melt and quench of 2 cells with the learned potential PET-MAD, 64 runs (154 atoms): 1,883 to 4,346 s each on 4 vCPUs (AMD EPYC, Intel Xeon).", "r²SCAN relaxation, 128 runs (154 atoms): 101 to 874 s each on 16 vCPUs (AMD EPYC, Intel Xeon).", "HSE06 single point, 4 runs (154 atoms): 328 to 434 s each on 16 vCPUs (AMD EPYC)."]}